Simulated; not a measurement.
{"material": "amorphous SiO₂/largely crystalline HfO₂ with an oxide layer of Ce", "family": "dipole layers between amorphous silica and largely crystalline hafnia", "design": {"dopant": "Ce", "codopant": null, "share": 50}, "added_cations_1e14_per_cm2": {"Ce": 7.26}, "method": "Learned potentials made this structure. NEP89 quenched the two films, and PET-MAD relaxed them, and then, with every mass set to 25 u, melted the middle of the stack at 5000 K, held it at 3200 K for 4.5 ps, cooled it to 1400 K in 9 ps and then to 100 K, and relaxed it. r²SCAN at 500 eV (PAW, Γ point, dipole correction) then relaxed it for up to 12 steps, towards 0.12 eV/Å. Atoms tagged 0 stayed where the potentials put them, and those tagged 2 moved as one body. The undoped stacks' and crystalline oxides' values were calculated beforehand in the DFT code, with the same PAW files. A threshold shift is the vacuum step of a blank, which is the same stack with a layer of HfO₂, less this stack's.", "check_against_measurements": "This method missed its check: for six elements, differences between mean shifts were 0.32 V off, where 0.25 was allowed and predicting no change gives 0.44. That supports a large change's direction, and not its size. The other quantities are unchecked. No measured shift was compared for Ce.", "limits": "There is no silicon channel, gate metal or fixed charge, and the layer was put at the interface by hand. The potentials have no explicit long-range electrostatics. PET-MAD's energies favour large dipoles more than r²SCAN's do, so it probably exaggerates differences between layers. The slab's free faces can set its gap. The melt's height is fixed by an assumed volume for each oxide, which the added thickness mostly repeats.", "note": "This is one small glass. Its step scatters from glass to glass by 0.6 to 1.2 V, depending on the layer, so only the mean of many is a prediction. A state's shares are as the DFT code divides it among the atoms, and another division would give other shares.", "zero_of_the_shifts": "The blank only adds HfO₂ to HfO₂, which should shift nothing, yet its vacuum step lies 0.26 ± 0.05 V from that of the stack with no layer, for an unknown cause. So the zero of these shifts is unsure by about that much, and those from the blank were mostly more negative than the measured ones.", "threshold_shift_of_all_cells_V": {"mean": -0.481, "standard_error": 0.057, "cells": 124, "mean_from_the_stack_with_no_layer": -0.22}, "r2SCAN": {"vacuum_step_hafnia_less_silica_eV": -0.978, "slab_gap_eV": 0.968, "highest_filled_state_shares": {"O": 0.94, "Si": 0.0, "Hf": 0.06, "Ce": 0.0}, "lowest_empty_state_shares": {"O": 0.04, "Si": 0.0, "Hf": 0.0, "Ce": 0.96}, "threshold_shift_V": -0.697, "largest_force_left_eV_per_angstrom": 0.064, "dopants": {"Ce": {"effective_coordination_number": 4.96, "oxygen_bond_angstrom": 2.232, "share_of_its_oxygens_on_Si": 0.47, "share_of_its_oxygens_on_Hf": 0.53}}, "Si_O_Si_bridges": 39, "oxygens_on_one_Si": 19, "O_O_bonds": 0}, "structure_from_the_learned_potentials": {"cell_angstrom": [10.5, 10.5, 30.0], "elements": "O O O Si O O O Si Si Si O O O O Si O O O O O O O O O O Si Si O O O Si Si O Si O O Si O O O Si Si Si O Si O O Si O O O O O O O O Si O Si O O Si Si O Si O Si Si O Si O O O Hf O O Hf O O Hf O O O Hf O O Hf Hf Hf O O Hf Hf O O O Hf Hf O O O O O O O Hf O Hf Hf Hf O O O O O O O Hf O O Hf O O Hf O Hf O O O Hf Hf O Hf O O O O O O O O Hf Hf O Ce O O O O Ce O O O Ce O Ce Ce Ce O Ce O O O O O O O Ce", "tags": "100111011010110110000010100110101110001000001010011100100010110000110111221221111112122221112211212222122111121212221111221121111111212112222121111111111111111111111111", "positions_angstrom": [[7.892, 3.35, 11.984], [8.244, 7.063, 5.373], [1.873, 1.411, 7.192], [6.568, 2.488, 11.583], [9.885, 1.204, 13.097], [2.353, 6.199, 10.344], [1.326, 9.439, 7.461], [9.674, 4.65, 15.667], [10.009, 2.664, 9.851], [7.905, 9.722, 8.669], [6.657, 5.816, 12.371], [9.821, 8.393, 6.651], [10.1, 9.517, 17.724], [3.64, 3.943, 10.723], [4.308, 3.884, 6.582], [2.924, 9.201, 12.6], [6.662, 0.906, 11.902], [9.495, 9.501, 8.998], [7.973, 9.884, 5.458], [5.726, 4.216, 5.858], [7.394, 2.097, 5.726], [3.8, 10.243, 7.687], [4.078, 0.495, 14.243], [7.485, 3.846, 7.775], [7.484, 5.931, 9.622], [7.238, 3.66, 6.162], [0.405, 1.994, 6.942], [2.92, 1.11, 11.69], [9.572, 5.157, 14.081], [1.698, 5.361, 7.928], [6.56, 6.43, 10.847], [2.68, 9.256, 8.309], [5.974, 2.928, 10.111], [2.29, 10.163, 11.387], [9.274, 1.387, 10.585], [7.784, 0.582, 7.788], [1.443, 4.853, 6.398], [3.001, 4.612, 5.887], [5.274, 6.013, 14.779], [8.394, 4.509, 5.383], [8.338, 4.94, 8.633], [3.43, 1.327, 7.582], [1.965, 6.646, 8.867], [0.536, 7.417, 8.924], [7.03, 9.707, 11.626], [4.382, 4.26, 8.185], [9.229, 4.087, 9.663], [0.031, 8.687, 8.054], [7.431, 8.528, 7.63], [2.601, 9.597, 9.903], [8.967, 0.464, 15.542], [0.681, 10.137, 11.485], [0.649, 3.451, 6.305], [0.347, 5.81, 5.594], [7.003, 9.937, 9.953], [4.195, 2.248, 6.494], [9.213, 5.822, 5.91], [9.158, 5.789, 7.536], [4.354, 3.007, 17.012], [9.852, 1.128, 6.062], [8.12, 5.055, 16.156], [3.078, 9.708, 14.203], [8.248, 0.815, 6.234], [3.086, 7.684, 8.249], [8.273, 8.459, 6.215], [10.147, 2.132, 8.337], [3.636, 5.544, 11.064], [4.5, 3.27, 9.506], [3.798, 1.894, 9.054], [9.742, 0.31, 11.738], [3.053, 6.078, 18.679], [6.582, 8.005, 11.255], [9.341, 1.025, 22.351], [5.418, 9.862, 23.052], [1.664, 10.133, 14.886], [4.144, 2.719, 24.249], [5.617, 6.182, 22.739], [9.61, 9.779, 20.405], [9.751, 7.92, 22.053], [3.113, 4.841, 20.392], [3.788, 8.397, 14.88], [9.252, 6.882, 18.349], [0.842, 1.209, 16.965], [3.037, 7.745, 23.996], [3.622, 5.839, 12.63], [1.249, 4.395, 22.556], [5.511, 2.649, 22.709], [7.971, 0.982, 23.887], [0.58, 6.392, 22.539], [1.525, 8.127, 19.365], [7.659, 4.643, 19.131], [7.907, 0.333, 20.718], [2.797, 4.398, 23.859], [3.598, 9.7, 24.444], [9.128, 3.807, 22.087], [7.52, 6.664, 21.721], [0.179, 2.593, 22.816], [4.011, 1.099, 19.97], [6.216, 8.131, 23.541], [7.066, 5.97, 24.236], [4.003, 4.302, 22.214], [6.531, 4.368, 22.332], [1.154, 4.546, 19.29], [8.931, 9.504, 23.849], [1.343, 8.34, 23.086], [0.812, 6.335, 18.346], [7.292, 2.101, 17.188], [5.873, 9.023, 18.215], [9.604, 3.896, 20.084], [8.192, 7.604, 23.411], [2.99, 2.86, 20.041], [9.34, 2.652, 24.369], [4.616, 9.62, 20.19], [1.666, 2.728, 24.421], [1.767, 6.154, 24.3], [1.321, 0.736, 22.881], [3.901, 8.523, 18.075], [8.662, 7.594, 20.342], [5.923, 7.193, 17.062], [5.298, 4.212, 17.681], [10.428, 9.832, 22.288], [4.071, 7.772, 22.338], [9.985, 5.954, 20.576], [0.296, 1.222, 15.008], [6.355, 0.039, 24.627], [6.554, 2.925, 18.848], [7.338, 9.168, 21.592], [9.932, 3.066, 15.36], [7.104, 10.478, 18.958], [3.472, 7.761, 20.151], [7.488, 6.097, 17.801], [9.987, 2.898, 18.283], [8.103, 4.296, 23.734], [6.304, 9.377, 13.167], [6.634, 0.921, 22.322], [2.184, 6.428, 21.21], [8.183, 2.23, 19.914], [6.865, 2.735, 24.217], [9.496, 6.028, 23.747], [4.021, 0.923, 22.373], [4.222, 6.01, 24.258], [1.452, 2.522, 18.6], [2.896, 1.119, 24.02], [2.243, 0.618, 19.111], [3.844, 6.695, 16.65], [0.216, 5.288, 16.69], [5.535, 2.352, 20.547], [2.78, 3.266, 17.21], [4.803, 2.858, 15.443], [5.073, 7.474, 13.195], [6.266, 9.875, 16.436], [0.403, 2.48, 20.716], [0.598, 3.107, 10.966], [9.93, 3.477, 12.796], [5.454, 3.087, 12.659], [6.625, 4.379, 14.234], [6.61, 0.686, 14.94], [1.587, 9.524, 17.585], [8.646, 9.662, 11.946], [8.996, 0.935, 17.662], [1.793, 7.367, 16.787], [1.49, 2.611, 13.903], [4.756, 1.741, 18.095], [4.991, 6.198, 10.419], [4.726, 6.173, 20.535], [7.005, 7.676, 19.176], [7.457, 2.536, 14.421], [3.438, 2.442, 13.267]]}, "structure_after_r2SCAN": {"cell_angstrom": [10.5, 10.5, 30.0], "elements": "O O O Si O O O Si Si Si O O O O Si O O O O O O O O O O Si Si O O O Si Si O Si O O Si O O O Si Si Si O Si O O Si O O O O O O O O Si O Si O O Si Si O Si O Si Si O Si O O O Hf O O Hf O O Hf O O O Hf O O Hf Hf Hf O O Hf Hf O O O Hf Hf O O O O O O O Hf O Hf Hf Hf O O O O O O O Hf O O Hf O O Hf O Hf O O O Hf Hf O Hf O O O O O O O O Hf Hf O Ce O O O O Ce O O O Ce O Ce Ce Ce O Ce O O O O O O O Ce", "tags": "100111011010110110000010100110101110001000001010011100100010110000110111221221111112122221112211212222122111121212221111221121111111212112222121111111111111111111111111", "positions_angstrom": [[7.866, 3.35, 11.97], [8.244, 7.063, 5.373], [1.873, 1.411, 7.192], [6.548, 2.487, 11.571], [9.816, 1.238, 13.047], [2.333, 6.191, 10.348], [1.326, 9.439, 7.461], [9.581, 4.645, 15.619], [9.979, 2.654, 9.836], [7.905, 9.722, 8.669], [6.63, 5.82, 12.346], [9.821, 8.393, 6.651], [10.008, 9.465, 17.608], [3.623, 3.938, 10.71], [4.308, 3.884, 6.582], [2.89, 9.189, 12.547], [6.636, 0.904, 11.875], [9.495, 9.501, 8.998], [7.973, 9.884, 5.458], [5.726, 4.216, 5.858], [7.394, 2.097, 5.726], [3.8, 10.243, 7.687], [4.024, 0.475, 14.219], [7.485, 3.846, 7.775], [7.474, 5.931, 9.616], [7.238, 3.66, 6.162], [0.405, 1.994, 6.942], [2.89, 1.115, 11.688], [9.454, 5.163, 14.038], [1.698, 5.361, 7.928], [6.536, 6.435, 10.828], [2.68, 9.256, 8.309], [5.969, 2.938, 10.099], [2.255, 10.179, 11.363], [9.226, 1.382, 10.548], [7.784, 0.582, 7.788], [1.443, 4.853, 6.398], [3.001, 4.612, 5.887], [5.25, 6.012, 14.72], [8.394, 4.509, 5.383], [8.338, 4.94, 8.633], [3.43, 1.327, 7.582], [1.965, 6.646, 8.867], [0.536, 7.417, 8.924], [6.999, 9.704, 11.602], [4.382, 4.26, 8.185], [9.227, 4.091, 9.668], [0.031, 8.687, 8.054], [7.431, 8.528, 7.63], [2.579, 9.606, 9.894], [8.885, 0.467, 15.455], [0.645, 10.157, 11.462], [0.649, 3.451, 6.305], [0.347, 5.81, 5.594], [6.978, 9.93, 9.935], [4.195, 2.248, 6.494], [9.213, 5.822, 5.91], [9.158, 5.789, 7.536], [4.252, 3.004, 16.934], [9.852, 1.128, 6.062], [8.026, 5.013, 16.11], [3.013, 9.701, 14.141], [8.248, 0.815, 6.234], [3.086, 7.684, 8.249], [8.273, 8.459, 6.215], [10.147, 2.132, 8.337], [3.618, 5.532, 11.06], [4.493, 3.269, 9.498], [3.798, 1.894, 9.054], [9.7, 0.321, 11.708], [2.93, 6.053, 18.597], [6.558, 8.008, 11.235], [9.244, 0.996, 22.24], [5.321, 9.833, 22.941], [1.586, 10.136, 14.776], [4.047, 2.69, 24.138], [5.52, 6.154, 22.628], [9.518, 9.771, 20.285], [9.653, 7.895, 21.939], [2.998, 4.801, 20.306], [3.693, 8.381, 14.829], [9.114, 6.85, 18.234], [0.758, 1.166, 16.892], [2.94, 7.716, 23.885], [3.575, 5.811, 12.627], [1.152, 4.366, 22.445], [5.414, 2.62, 22.598], [7.874, 0.954, 23.776], [0.483, 6.363, 22.428], [1.426, 8.106, 19.29], [7.562, 4.596, 19.039], [7.808, 0.305, 20.628], [2.7, 4.369, 23.748], [3.501, 9.671, 24.333], [9.038, 3.781, 21.969], [7.428, 6.626, 21.608], [0.082, 2.565, 22.705], [3.917, 1.069, 19.89], [6.12, 8.102, 23.43], [6.969, 5.941, 24.126], [3.906, 4.274, 22.102], [6.435, 4.339, 22.221], [1.055, 4.508, 19.195], [8.834, 9.475, 23.738], [1.246, 8.311, 22.975], [0.672, 6.316, 18.309], [7.184, 2.014, 17.081], [5.758, 9.001, 18.136], [9.497, 3.865, 19.973], [8.095, 7.575, 23.3], [2.91, 2.824, 19.935], [9.243, 2.624, 24.258], [4.533, 9.585, 20.074], [1.569, 2.699, 24.31], [1.671, 6.125, 24.189], [1.224, 0.708, 22.77], [3.778, 8.497, 17.969], [8.546, 7.586, 20.247], [5.779, 7.158, 16.986], [5.221, 4.201, 17.57], [10.332, 9.804, 22.177], [3.974, 7.744, 22.227], [9.906, 5.945, 20.419], [0.215, 1.215, 14.952], [6.258, 0.011, 24.516], [6.466, 2.876, 18.741], [7.267, 9.126, 21.472], [9.878, 3.077, 15.271], [6.999, 10.449, 18.864], [3.376, 7.72, 20.069], [7.35, 6.067, 17.742], [9.884, 2.859, 18.173], [8.006, 4.267, 23.623], [6.242, 9.386, 13.124], [6.537, 0.892, 22.212], [2.091, 6.4, 21.118], [8.09, 2.188, 19.79], [6.768, 2.706, 24.106], [9.399, 6.0, 23.636], [3.924, 0.894, 22.262], [4.125, 5.982, 24.147], [1.352, 2.488, 18.521], [2.8, 1.09, 23.909], [2.156, 0.579, 19.028], [3.707, 6.654, 16.599], [0.128, 5.274, 16.629], [5.453, 2.313, 20.434], [2.68, 3.272, 17.124], [4.691, 2.872, 15.354], [5.039, 7.486, 13.174], [6.203, 9.825, 16.353], [0.31, 2.443, 20.593], [0.59, 3.07, 10.941], [9.932, 3.513, 12.748], [5.418, 3.059, 12.643], [6.598, 4.396, 14.198], [6.562, 0.684, 14.893], [1.512, 9.49, 17.503], [8.614, 9.66, 11.931], [8.91, 0.874, 17.613], [1.673, 7.346, 16.711], [1.439, 2.606, 13.857], [4.65, 1.73, 17.979], [4.963, 6.2, 10.417], [4.624, 6.131, 20.407], [6.886, 7.659, 19.08], [7.396, 2.551, 14.394], [3.406, 2.446, 13.268]]}, "run_times": ["melt and quench of 2 cells with the learned potential PET-MAD, 64 runs (168 atoms): 2,114 to 5,692 s each on 4 vCPUs (AMD EPYC, Intel Xeon).", "r²SCAN relaxation, 128 runs (168 atoms): 595 to 18,327 s each on 16 vCPUs (AMD EPYC, Intel Xeon).", "HSE06 single point, 4 runs (168 atoms): 548 to 1,435 s each on 16 vCPUs (AMD EPYC, Intel Xeon)."]}